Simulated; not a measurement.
{"formula": "C6H5O7PSSn2", "space_group": "P-1", "property": "electric field gradients and quadrupole couplings", "method": {"name": "r²SCAN+rVV10", "program": "dft", "known_error": "In our tests on 74 crystals, 83 quadrupole couplings of various elements lay typically 10% from the measured ones, and within 25% four times in five, though small ones can be far off."}, "notes": ["The gradients are for atoms at rest. Vzz is the tensor's principal value of largest size. A coupling is the size of eQVzz/h, for the isotope's tabulated quadrupole moment Q (Stone, IAEA, INDC(NDS)-0833, 2021). A site's number counts its element's sites in the structure's order.", "Spin–orbit coupling is left out, which can move the gradients at and beside Sn. In our tests it moved some heavy elements' by next to nothing, and Bi's in Bi₂Se₃ by over half.", "Our tests had no ²H. Where water or a CH₃, NH₃ or NH₄ group turns, a measured coupling is an average, and can be far smaller.", "The remaining notes are on the crystal's structure and ground state.", "The gap in r²SCAN+rVV10 is typically 20 to 30% too narrow, by our tests."], "caution": "Some of these results are doubtful; see the notes after them.", "structure": {"cell": {"a": 6.904, "b": 8.318, "c": 9.978, "alpha": 81.28, "beta": 87.04, "gamma": 75.29}, "sites": [["Sn", "2i", 0.1385, 0.1167, 0.3516], ["Sn", "2i", 0.3127, 0.3425, 0.5777], ["H", "2i", 0.0566, 0.6998, 0.4522], ["H", "2i", 0.1578, 0.8957, 0.1313], ["H", "2i", 0.2683, 0.4335, 0.9655], ["H", "2i", 0.2554, 0.0392, 0.9113], ["H", "2i", 0.3757, 0.5744, 0.7479], ["C", "2i", 0.2046, 0.6576, 0.0593], ["C", "2i", 0.2036, 0.8267, 0.0464], ["C", "2i", 0.2664, 0.5654, 0.9531], ["C", "2i", 0.2589, 0.9067, 0.9238], ["C", "2i", 0.3168, 0.8165, 0.8147], ["C", "2i", 0.3239, 0.6457, 0.831], ["P", "2i", 0.3756, 0.9223, 0.6532], ["O", "2i", 0.0586, 0.2973, 0.4867], ["O", "2i", 0.0901, 0.3476, 0.7706], ["O", "2i", 0.1461, 0.3858, 0.1981], ["O", "2i", 0.2112, 0.9316, 0.5522], ["O", "2i", 0.2428, 0.5871, 0.3222], ["O", "2i", 0.3995, 0.0917, 0.6803], ["O", "2i", 0.4218, 0.1812, 0.3972], ["S", "2i", 0.1221, 0.5612, 0.2146]], "relaxed_in": "r²SCAN+rVV10", "starting_structure": "a measured one from the Crystallography Open Database"}, "values": {"sites": {"Sn1": {"Vzz_1e21_V_per_m2": -28.3, "asymmetry": 0.1}, "Sn2": {"Vzz_1e21_V_per_m2": -26.3, "asymmetry": 0.38}, "H1": {"Vzz_1e21_V_per_m2": 3.82, "asymmetry": 0.06, "isotope": "2H", "quadrupole_coupling_size_MHz": 0.264, "highest_NQR_line_MHz": 0.202}, "H2": {"Vzz_1e21_V_per_m2": 2.84, "asymmetry": 0.07, "isotope": "2H", "quadrupole_coupling_size_MHz": 0.196, "highest_NQR_line_MHz": 0.151}, "H3": {"Vzz_1e21_V_per_m2": 2.85, "asymmetry": 0.05, "isotope": "2H", "quadrupole_coupling_size_MHz": 0.197, "highest_NQR_line_MHz": 0.15}, "H4": {"Vzz_1e21_V_per_m2": 2.81, "asymmetry": 0.05, "isotope": "2H", "quadrupole_coupling_size_MHz": 0.194, "highest_NQR_line_MHz": 0.148}, "H5": {"Vzz_1e21_V_per_m2": 2.82, "asymmetry": 0.08, "isotope": "2H", "quadrupole_coupling_size_MHz": 0.195, "highest_NQR_line_MHz": 0.15}, "C1": {"Vzz_1e21_V_per_m2": -2.3, "asymmetry": 0.42}, "C2": {"Vzz_1e21_V_per_m2": 3.04, "asymmetry": 0.13}, "C3": {"Vzz_1e21_V_per_m2": 3.25, "asymmetry": 0.21}, "C4": {"Vzz_1e21_V_per_m2": 3.22, "asymmetry": 0.15}, "C5": {"Vzz_1e21_V_per_m2": 2.55, "asymmetry": 0.26}, "C6": {"Vzz_1e21_V_per_m2": 3.05, "asymmetry": 0.05}, "P": {"Vzz_1e21_V_per_m2": -2.25, "asymmetry": 0.58}, "O1": {"Vzz_1e21_V_per_m2": -10.5, "asymmetry": 0.91, "Vzz_axis": "at 85° to the line to its nearest atom, an H", "isotope": "17O", "quadrupole_coupling_size_MHz": 6.49, "highest_NQR_line_MHz": 1.74}, "O2": {"Vzz_1e21_V_per_m2": 12.9, "asymmetry": 0.33, "Vzz_axis": "towards a neighbouring S", "isotope": "17O", "quadrupole_coupling_size_MHz": 7.98, "highest_NQR_line_MHz": 2.34}, "O3": {"Vzz_1e21_V_per_m2": 12.7, "asymmetry": 0.18, "Vzz_axis": "towards a neighbouring S", "isotope": "17O", "quadrupole_coupling_size_MHz": 7.87, "highest_NQR_line_MHz": 2.35}, "O4": {"Vzz_1e21_V_per_m2": 8.36, "asymmetry": 0.5, "Vzz_axis": "towards a neighbouring P", "isotope": "17O", "quadrupole_coupling_size_MHz": 5.18, "highest_NQR_line_MHz": 1.49}, "O5": {"Vzz_1e21_V_per_m2": 12.3, "asymmetry": 0.12, "Vzz_axis": "towards a neighbouring S", "isotope": "17O", "quadrupole_coupling_size_MHz": 7.6, "highest_NQR_line_MHz": 2.27}, "O6": {"Vzz_1e21_V_per_m2": 9.36, "asymmetry": 0.35, "Vzz_axis": "along b (towards a neighbouring P)", "isotope": "17O", "quadrupole_coupling_size_MHz": 5.79, "highest_NQR_line_MHz": 1.7}, "O7": {"Vzz_1e21_V_per_m2": 8.33, "asymmetry": 0.76, "Vzz_axis": "towards a neighbouring P", "isotope": "17O", "quadrupole_coupling_size_MHz": 5.16, "highest_NQR_line_MHz": 1.42}, "S": {"Vzz_1e21_V_per_m2": -1.88, "asymmetry": 0.97, "isotope": "33S", "quadrupole_coupling_size_MHz": 3.15, "highest_NQR_line_MHz": 1.81}}}, "ground_state": {"method": "r²SCAN+rVV10", "program": "dft", "energy_above_hull_meV_per_atom": 237, "magnetic_order": "none"}, "notes_on_the_results": {"notes": ["By Löwdin's projections, O2's p orbital along the axis of Vzz holds 1.44 electrons, and the two across it 1.78 each on average; O3's p orbital along the axis of Vzz holds 1.44 electrons, and the two across it 1.77 each on average; O5's p orbital along the axis of Vzz holds 1.45 electrons, and the two across it 1.77 each on average. These counts move charge from anions to cations, so they compare only between sites with like neighbours, and to about 0.03 electron. In our tests such counts followed large changes of a gradient, but not always those of about 10%.", "Where the asymmetry is near 1, Vzz's sign and axis say little."]}, "run_times": {"this_property": ["r²SCAN+rVV10 single point with electric field gradients (44 atoms, 80 k-points): 25 s on 16 vCPUs (AMD EPYC).", "r²SCAN+rVV10 single point (44 atoms, 80 k-points): 41 s on 16 vCPUs (AMD EPYC).", "Together these used 18 vCPU-minutes."]}}